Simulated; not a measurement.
{"formula": "CrFe5Pt6", "space_group": "Cmmm", "property": "magnetocrystalline anisotropy and orbital moments", "method": {"name": "r²SCAN with spin–orbit coupling, in the projected form, by second variation, summed by tetrahedra", "program": "dft", "known_error": "On 20 ferromagnetic metals in our tests, given their measured structures and orders, it had the measured easy direction for 16 and the anisotropy constant within a factor of two for 10, but another order can reverse its sign. r²SCAN has no unique form for spins that can tilt. On 60 random magnets with small cells, in the DFT code but with smearing, older PAW data and coarser k-meshes, the spin–orbit part in its multicollinear form, which we trust less, differed from the projected form's by a median of 21%, and had the other sign for 6. In the projected form, second variation came within 10% of self-consistent runs for 56 of the 58 of those that had both."}, "notes": ["The anisotropy field is 2K/M, the magnetic hardness is √(K/μ₀M²), and the bound on the energy product is for a coercivity as large as that field.", "With so heavy an element, second variation can be a third off a self-consistent result.", "The anisotropy is for 0 K, and includes the dipolar energy. We haven't tested the orbital moments against measurements.", "The remaining notes are on the crystal's structure and ground state.", "r²SCAN puts the magnetic metals Cr, Fe and Co too low in energy beside many of their compounds, so one that has been made can seem unstable, most of all where that element is among its competing phases.", "r²SCAN can give a metal moments that are too large, or that the real one lacks, and can choose the wrong order."], "structure": {"cell": {"a": 3.856, "b": 11.605, "c": 7.503}, "sites": [["Cr", "2a", 0, 0, 0], ["Fe", "2d", 0, 0, 0.5], ["Fe", "4i", 0, 0.3321, 0], ["Fe", "4j", 0, 0.3308, 0.5], ["Pt", "4l", 0, 0.5, 0.2518], ["Pt", "8n", 0, 0.1666, 0.2491]], "relaxed_in": "r²SCAN", "starting_structure": "a calculated one from the Alexandria database"}, "values": {"anisotropy_constant_MJ_per_m3": 1.86, "anisotropy_energy_meV_per_magnetic_atom": 0.32, "easy_axis": "c", "hard_axis": "a", "direction_is_clear_of_the_k_point_error": true, "anisotropy_field_T": 4.7, "magnetic_hardness_parameter": 1.54, "bound_on_the_energy_product_kJ_per_m3": 197, "spin_magnetisation_T": 1.0, "orbital_moments_μB": {"spins along c": {"Cr": 0.015, "Fe1": 0.082, "Fe2": 0.059, "Fe3": 0.07, "Pt1": 0.072, "Pt2": 0.063}, "spins along b": {"Cr": 0.035, "Fe1": 0.074, "Fe2": 0.065, "Fe3": 0.067, "Pt1": 0.079, "Pt2": 0.072}}}, "ground_state": {"method": "r²SCAN", "program": "dft", "energy_above_hull_meV_per_atom": 8, "magnetic_order": "ferrimagnetic"}, "notes_on_the_results": {"notes": ["In the calculated order, spins are parallel out to 2.71 Å, and opposed in all of the Cr–Fe2 pairs at 2.74 Å and in none of the Fe1–Fe3 pairs at 2.75 Å. An element's sites are numbered as they come in the structure. The real crystal's pattern can be another.", "Spin–orbit coupling is added to the collinear state by second variation. In r²SCAN the spin moments within atomic spheres are Cr −3.15, Fe1 3.30, Fe2 3.28, Fe3 3.27, Pt1 0.32, Pt2 0.32 μB. The magnetic atoms are taken to be those of Cr, Fe1, Fe2 and Fe3.", "The easiest direction is c. Spins along b cost 0.325 meV per magnetic atom more, and along a, the hardest, 0.825. The barrier between the first two is K = 1.86 MJ/m³, to within about 0.09 from the k-points and how they are summed.", "In meV per magnetic atom, the energy along b less that along c is made of +0.331 from spin–orbit coupling in second variation with smearing, +0.008 from removing the smearing and −0.015 from the dipolar fields between the atoms (without a sample's shape). Half the change in each element's spin–orbit energy is Cr −0.001, Fe −0.206, Pt +0.512. That splits what two elements cause together equally between them, and would add up to the first part if second order were exact.", "Orbital moments are means over a site's atoms, projected on orthogonalised (Löwdin) atomic orbitals, in second variation, and positive where parallel to the atom's spin.", "The dipolar part is summed over the spin density of the run without spin–orbit coupling. It leaves out each atom's field on itself, taking an atom to be all the points that lie nearest to it. With touching spheres as the atoms, it would be −0.013 meV per magnetic atom, in place of −0.015.", "In its projected form, r²SCAN sees the spin density only along the direction that is being tested, so a tilt of the spins away from that direction has no exchange field.", "The finest k-mesh has 8,100 points. The directions' energies are summed on it by tetrahedra, which have no smearing but converge more slowly with the k-mesh. The density, the spin and orbital moments and the elements' shares have a Gaussian smearing of 0.1 eV. The PAW data and the cutoff, of 627 eV, are the defaults of the DFT code."]}, "run_times": {"this_property": ["r²SCAN single point (12 atoms, 300 k-points, spin-polarised): 32 s on 8 vCPUs (Intel Xeon).", "NumPy and SciPy, dipolar sum over the spin density: 4 s on 8 vCPUs (Intel Xeon).", "r²SCAN single point with force-theorem magnetic anisotropy, continued from the converged state, 2 runs (12 atoms, 300 k-points, spin-polarised): 5.8 min (2,400-point k-mesh for the non-self-consistent bands) and 14 min (8,100-point k-mesh for the non-self-consistent bands) on 8 vCPUs (Intel Xeon).", "Together these used 2.8 vCPU-hours."]}}